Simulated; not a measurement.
{"formula": "Sr2MgGe2O7", "space_group": "P-42_1m", "property": "Seebeck coefficient against doping and temperature", "of": {"carriers": "holes"}, "method": {"name": "Boltzmann equation at a constant relaxation time, on HSE06's bands with spin–orbit coupling, as our own script fitted them to its levels and r²SCAN's", "program": "The DFT code and BoltzTraP2 26.3.1", "known_error": "In our only tests with gaps over 1 eV in r²SCAN, on three oxides and TiCoSb, whose gaps reach 2.2 eV, it fell short of all 14 measured coefficients, typically by a third. Our checks add no k-points between the lines that a note describes, so a value can occasionally be off by several times what they show, above all where many bands cross near an edge, as in a supercell."}, "notes": ["Each mass is that of one parabolic band with as many holes and the same conductivity or Seebeck coefficient.", "The values without an axis are for grains of all orientations side by side.", "While one sign of carrier conducts, the coefficient depends on how the relaxation time changes with energy, and not on its length. The second set of values has scattering in proportion to the density of states, which in doped crystals missed measurements by more, nearly always falling short, and sometimes had the wrong sign.", "Doping only moves the Fermi level in the static crystal's bands, which is crude at 10²¹ per cm³. Phonon drag and polarons are left out, and whether the crystal can be so doped or so heated isn't calculated.", "The remaining notes are on the crystal's structure and ground state.", "The gap in r²SCAN is typically 20 to 30% too narrow, by our tests."], "caution": "Some of these results are doubtful; see the notes after them.", "structure": {"cell": {"a": 8.175, "c": 5.318}, "sites": [["Sr", "4e", 0.1652, 0.6652, 0.4917], ["Mg", "2a", 0, 0, 0], ["Ge", "4e", 0.3572, 0.8572, 0.0505], ["O", "2c", 0, 0.5, 0.817], ["O", "4e", 0.3615, 0.8615, 0.7261], ["O", "8f", 0.0816, 0.1783, 0.7949]], "relaxed_in": "r²SCAN", "starting_structure": "a calculated one from the Materials Project"}, "values": {"net_doping_per_cm3": [1e+18, 1e+19, 1e+20, 1e+21], "seebeck_coefficient_microvolt_per_K": {"300 K": [829, 630, 432, 236], "600 K": [875, 676, 478, 278], "900 K": [896, 697, 499, 299]}, "seebeck_coefficient_with_scattering_by_density_of_states_microvolt_per_K": {"300 K": [793, 595, 398, 211], "600 K": [872, 673, 475, 278], "900 K": [897, 699, 500, 302]}, "seebeck_coefficient_by_axis_microvolt_per_K": {"a": {"300 K": [847, 648, 450, 255], "600 K": [890, 691, 493, 293], "900 K": [908, 710, 512, 312]}, "c": {"300 K": [818, 619, 421, 224], "600 K": [862, 664, 466, 266], "900 K": [884, 686, 487, 288]}}, "conductivity_over_relaxation_time_1e18_per_ohm_m_s": {"300 K": [0.003, 0.03, 0.3, 2.9], "600 K": [0.0022, 0.022, 0.22, 2.1], "900 K": [0.0017, 0.017, 0.17, 1.7]}, "conductivity_over_relaxation_time_by_axis_1e18_per_ohm_m_s": {"a": {"300 K": [0.0017, 0.017, 0.17, 1.7], "600 K": [0.0015, 0.015, 0.15, 1.4], "900 K": [0.0012, 0.012, 0.12, 1.2]}, "c": {"300 K": [0.0055, 0.054, 0.54, 5.1], "600 K": [0.0036, 0.036, 0.36, 3.5], "900 K": [0.0027, 0.027, 0.27, 2.6]}}, "fermi_level_below_the_valence_band_top_eV": {"300 K": [-0.19, -0.13, -0.07, -0.01], "600 K": [-0.43, -0.31, -0.19, -0.07], "900 K": [-0.69, -0.51, -0.33, -0.15]}, "conductivity_mass_in_electron_masses": {"300 K": [9.4, 9.5, 9.5, 9.9], "600 K": [13, 13, 13, 13], "900 K": [16, 16, 16, 17]}, "seebeck_mass_in_electron_masses": {"300 K": [13, 13, 13, 13], "600 K": [9.6, 9.6, 9.5, 9.2], "900 K": [7.5, 7.5, 7.5, 7.3]}, "highest_power_factor_over_relaxation_time_1e10_W_per_m_K2_s": {"300 K": 16, "600 K": 16, "900 K": 15}, "doping_at_that_power_factor_per_cm3": {"300 K": 1e+21, "600 K": 1e+21, "900 K": 1e+21}, "seebeck_coefficient_at_that_power_factor_microvolt_per_K": {"300 K": 236, "600 K": 278, "900 K": 299}, "gap_of_these_bands_eV": 5.48}, "ground_state": {"method": "r²SCAN", "program": "dft", "energy_above_hull_meV_per_atom": 0, "magnetic_order": "none"}, "notes_on_the_results": {"notes": ["The holes are so heavy that they may hop rather than move in bands, which the calculation assumes.", "The bands are r²SCAN's, corrected by a fit to HSE06's own levels at 36 k-points. Near the edges the fit misses a point that is left out of it by about 3 meV, on average.", "The bands have a gap of 5.48 eV.", "Within 0.3 eV of their top, the valence bands have maxima at Z (one valley), at Z (one valley, shared by 2 bands, 0.02 eV lower), at R (one valley, 0.07 eV lower), at M (one valley, 0.14 eV lower) and further off at other points. Valleys with a barrier of under 15 meV between them count as one. Where two bands cross, the interpolation can make the crossing look like a valley.", "The sums count the calculated bands' states within 1.2 eV of the band edges, with BoltzTraP2's limit on the Fermi function's argument (fd._FD_XMAX) set to 60. For the second set, our script finds the mean squared velocity at each energy in bins of 0.005 meV, on up to eight randomly shifted k-meshes.", "BoltzTraP2 interpolated the bands from 229 k-points that symmetry leaves distinct, and misses further points near the edges by about 2 meV. The crystal's lattice planes lie up to 8.2 Å apart, so each k-point near a band edge was put on a line of 20 across the zone, at right angles to those planes. As a check, the sums were repeated with lines of half as many, with other random shifts. That changes the given tables of Seebeck coefficients and conductivities by 4% or less, with a coefficient's size taken as at least 86 μV/K and at most 500.", "The highest power factor is sought among the dopings of 10¹⁷ to 10²¹ per cm³ that give the coefficient the carriers' own sign, and leave the Fermi level within 0.5 eV of the gap. At 300, 600 and 900 K it is still rising at one of those limits."]}, "run_times": {"this_property": ["r²SCAN+SOC single point with band energies, 7 runs (24 atoms, 24 k-points): from 31 s (bands at 5 k-points) to 8.1 min (bands at 63 k-points) on 16 vCPUs, summing to 21 min.", "Gaussian-process model of a hybrid's correction to the bands, 3 runs: 1 to 2 s each on 4 vCPUs (AMD EPYC), summing to 5 s.", "HSE06+SOC single point with band energies, 4 runs (24 atoms, 12 k-points, light settings): from 3.1 min (bands at 6 k-points) to 4.8 min (bands at 9 k-points) on 32 vCPUs, summing to 16 min.", "BoltzTraP2, band interpolation and Boltzmann transport, 2 runs (24 atoms, 48 bands): 37 s (125 irreducible k-points) and 55 s (229 irreducible k-points) on 4 vCPUs (AMD EPYC).", "BoltzTraP2, band interpolation and search for valleys (24 atoms, 48 bands, 46 irreducible k-points): 5 s on 4 vCPUs (AMD EPYC).", "Together these used 14 vCPU-hours."]}}